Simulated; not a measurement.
{"formula": "La7BiSb2N2", "space_group": "I4/mmm", "property": "orbital make-up of the electronic states", "method": {"name": "r²SCAN+rVV10, with Löwdin's projections of the states", "program": "our DFT code", "known_error": "In our tests on 61 crystals, our DFT code and VASP agreed within 0.05 eV on a centre and 1 point on a share nine times in ten, but another choice of orbitals often changes a share by 10 to 60% of itself, and typically moves a centre by 0.1 eV, or by 0.3 for an early metal's d and 0.7 for a metal's p."}, "notes": ["Our DFT code projects the states on free atoms' orbitals, made orthogonal by Löwdin's method, and our own script averages over energy, so counts and shares are approximate.", "A shell's centre is the mean energy of the middle 80% of its filled states, over all its element's atoms, and its marks are the means around their 10% and 90% points. Its count includes its share of the bonds, so a formally empty shell has one too.", "What a shell has below the lowest energy that is counted, as in the 2s bands of N, O and F, is left out, so its count can be short.", "Energies are from the Fermi level, and states are counted down to −12 eV, or −17 for Bi 6s and Sb 5s. A shell may have gaps between its marks, so its centre is a mean and needn't be a level. Weight in a distant band can pull a mark far out, and the centre too.", "Densities of states are of both spins, and are converged to about 5%, except beside narrow peaks and in dips. Those at the Fermi level are averaged over about 0.1 eV, so beside a steep edge they take in its tail.", "The rest of the states lies in shells that aren't named, such as most elements' outer s, or in no orbital, as between the atoms. Most metals' empty p shells aren't projected on, so their neighbours' counts and shares take in part of that weight.", "The d shell of La is wide enough to take in part of the neighbours' states, so its weight in the filled states and at the Fermi level can be too high.", "The f shell of La is empty in the free atom, so its count is mixed in from other states, and its weight in the filled states and at the Fermi level depends much on the projection.", "These states are calculated without spin–orbit coupling, which would split Bi 6p and Sb 5p."], "values": {"filled_shells": {"La 5d": {"electrons_per_atom": 2.0, "centre_eV": -2.24, "lower_mark_eV": -5.2, "upper_mark_eV": -0.2}, "La 4f": {"electrons_per_atom": 0.2, "centre_eV": -2.03, "lower_mark_eV": -3.8, "upper_mark_eV": -0.2}, "Bi 6s": {"electrons_per_atom": 1.5, "centre_eV": -11.27, "lower_mark_eV": -11.4, "upper_mark_eV": -11.1}, "Bi 6p": {"electrons_per_atom": 3.4, "centre_eV": -2.95, "lower_mark_eV": -3.7, "upper_mark_eV": -2.1}, "Sb 5s": {"electrons_per_atom": 1.5, "centre_eV": -9.43, "lower_mark_eV": -9.6, "upper_mark_eV": -9.3}, "Sb 5p": {"electrons_per_atom": 3.8, "centre_eV": -2.65, "lower_mark_eV": -3.5, "upper_mark_eV": -2.0}, "N 2p": {"electrons_per_atom": 3.8, "centre_eV": -3.39, "lower_mark_eV": -4.3, "upper_mark_eV": -2.3}}, "states_at_the_fermi_level_per_eV_per_atom": 0.84, "mean_states_per_eV_per_atom_in_ranges_from_the_fermi_level": {"−1.5 to 0 eV": 0.33, "−0.3 to 0 eV": 0.67, "0 to 0.3 eV": 0.8, "0 to 1.5 eV": 1.17}, "shares_at_the_fermi_level_percent": {"La 5d": 79, "La 4f": 10, "Sb 5p": 2, "N 2p": 2, "Bi 6p": 2, "the rest": 5}, "states_at_the_fermi_level_per_eV_per_atom_of_its_element": {"La 5d": 1.15, "La 4f": 0.15, "Bi 6s": 0.009, "Bi 6p": 0.16, "Sb 5s": 0.006, "Sb 5p": 0.12, "N 2p": 0.086}}, "structure": {"cell": {"a": 5.022, "c": 26.704}, "sites": [["La", "2a", 0, 0, 0], ["La", "4e", 0, 0, 0.1934], ["La", "8g", 0, 0.5, 0.0915], ["Bi", "2b", 0, 0, 0.5], ["Sb", "4e", 0, 0, 0.3189], ["N", "4e", 0, 0, 0.1021]], "relaxed_in": "r²SCAN+rVV10", "starting_structure": "a calculated one from the Alexandria database"}, "ground_state": {"method": "r²SCAN+rVV10", "program": "our DFT code", "energy_above_hull_meV_per_atom": 49, "magnetic_order": "none"}, "notes_on_the_results": {"notes": ["Within 1.5 eV of the Fermi level the density of states, per eV and atom and averaged over about 0.1 eV, is highest (2.82) at the upper end of that range. Unaveraged, it is under 0.002, as in a gap or a very light band, from about −1.52 to −1.32 eV."]}, "run_times": {"this_property": ["Our DFT code, r²SCAN+rVV10 single point with density of states (12 atoms, 7×7×7 k-mesh, 13×13×13 k-mesh for the density of states): 64 s on 16 vCPUs (AMD EPYC)."]}}